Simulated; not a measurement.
{"step": "Al(CH3CH(CH2)CH3)3Cl* + RuCl3* → Al(CH3CH(CH2)CH3)2Cl* + Ru(CH3CH(CH2)CH3)Cl3*", "abbreviations": {"CH3CH(CH2)CH3": "isobutyl, C4H9"}, "face": "RuAl(100)", "about": "Part of a network of reactions for the thermal atomic layer deposition of RuAl on itself. The slab was cut from the crystal at rev-vdW-DF2's lattice (a = 2.993 Å), and is 8.8 Å thick, with its lowest 57% of atoms held and Al outermost. In rev-vdW-DF2 it had the lowest surface energy of 8 endings of 5 low-index faces that aren't polar, each in its smallest cell, at chemical potentials midway between those of the film's equilibria with its two neighbouring solids. In rev-vdW-DF2's tests of this slab with Cl, CO and an adatom, a finer k-mesh than the energies' moved an energy of adsorption by up to 0.02 eV (0.9%), a wider cell (where the site was the same) by 0.02 eV (0.9%), and more held layers by 0.02 eV (1.2%), where the percentages are of those energies' mean size.", "method": "Plane-wave PAW DFT in our DFT code. rev-vdW-DF2 made the structures and vibrations, from starts that learned potentials proposed, and r²SCAN+rVV10, optB88-vdW and RPBE are single points on those structures. optB88-vdW is close kin to rev-vdW-DF2, so their agreement shows little, and RPBE has no dispersion, so it binds large fragments too weakly. A star marks what is adsorbed. Each fragment is alone in its cell on a clean face, where a film that grows is crowded and rough. Energies are electronic, with no zero-point energy unless they say so. The slab is Al72Ru54, with its lowest 72 atoms held, in a cell of 1.61 nm² by 30 Å, with a dipole correction. Its k-mesh is 2×2 shifted for structures and 3×3 for energies, which are extrapolated from a Gaussian smearing of 0.2 eV. Each energy had a search for lower electronic states. rev-vdW-DF2's also tested for a magnet, and the other methods have spin only where it found one. Wavenumbers are with the slab held still, so by the reduced mass the stretch of a bond to one of its atoms is too low, by up to about half where that atom is much the lighter. Reactants and products are each at their lowest found, and apart, from runs that aren't among those timed here. Atoms count as bonded within 1.22 times the sum of their covalent radii plus 0.1 Å, and hollows of different stacking aren't told apart.", "search": "The learned potential PET-MAD began 18 scans and 40 guesses with the bonds half made, and refined the lowest, which it also tried at 24 other places. Another learned potential climbed from 32 copies of the lowest tops. DFT tried 1 of the lowest paths, and a lower one may exist. Moves between sites and conformers are taken to be faster than the step. One calculator jumped between all these structures, which is the likely cause of any warning on its trajectory's energy.", "known_errors": ["Against 15 barriers of small molecules on Ru, Rh, Ir and NiAl, derived from measurements (three are those of functionals that match molecular beams, one of them RPBE), the mean absolute error was 0.41 eV (46% of the mean size) in rev-vdW-DF2, 0.50 (55%) in r²SCAN+rVV10, 0.35 (39%) in optB88-vdW and 0.16 (18%) in RPBE. On average rev-vdW-DF2 put the 7 from the gas 0.56 eV (77%) too low, the 5 splittings on the surface 0.29 eV (31%) too low and the 3 recombinations 0.28 eV (22%) too high. In rev-vdW-DF2, 29 differences between them of over 0.2 eV (0.87 on average) were 58% off, and 86% had the right sign. So rev-vdW-DF2 missed our pass mark (0.2 eV and 25%, with differences under 50% off and 85% right in sign). RPBE met it. Trends between faces are barely tested. No measured case had a halogen, a precursor or a large ligand, or was on Mo or a silicide.", "In all 26 whole reactions that were checked against tabulated enthalpies (of metal halides, carbonyls and RuO₄), all four methods put the way from the gaseous precursor to the film too far uphill, by a mean 1.6 to 1.9 eV a molecule (47% to 57% of the mean size). Their spread doesn't show this error, and how it's shared among the steps is unknown.", "A random 162 steps were searched again on PET-MAD alone, about three times as hard and from another seed. In rev-vdW-DF2 its top was over 0.1 eV lower (about 14% of a typical barrier) in 24, and that much higher in 11. Only 10 of the lower ones were converged saddles that lead to the products, and those were at most 0.5 eV lower.", "As a test of the program alone, VASP made r²SCAN+rVV10 single points on the same structures for 1099 steps of smaller fragments without spin. Its barriers differed from our DFT code's by a mean 0.004 eV (0.6% of their mean size), and by at most 0.03."], "outcome": "On the lowest proposed path DFT couldn't converge this step's saddle, so the barrier is only an estimate, which may be too high or too low. The top is no stationary point: DFT relaxed it with its reacting coordinates held where PET-MAD's path was highest, and with springs on any other bond within the adsorbate that was about to part. ", "reaction_energy_eV": {"rev-vdW-DF2": -0.8, "r²SCAN+rVV10": -1.1, "optB88-vdW": -0.61, "RPBE": -0.29, "range": "0.81 eV, 116% of their mean size (0.49 eV without RPBE)", "signs": "agree"}, "in_rev-vdW-DF2": {"apart": {"Al(CH3CH(CH2)CH3)3Cl*": "Cl to 1 Al", "RuCl3*": "Ru to 4 Al and 1 Ru; Cl to 1 Al (×3)", "Al(CH3CH(CH2)CH3)2Cl*": "Al to 4 Al and 1 Ru; C to 1 Al; Cl to 1 Al", "Ru(CH3CH(CH2)CH3)Cl3*": "Ru to 4 Al; C to 1 Al; Cl to 1 Al (×3)"}, "at_the_top": {"bonds_to_the_slab_Å": {"Cl41–Al(s)": [2.43], "Ru42–Al(s)": [2.53, 2.67, 3.01, 3.12], "Cl43–Al(s)": [2.26], "Cl44–Al(s)": [2.29], "Cl45–Al(s)": [2.35]}, "own_bonds_Å": {"Al1–C2": 1.99, "C2–C5": 1.54, "C5–C7": 1.53, "C5–C11": 1.53, "Al1–C15": 2.01, "C15–C18": 1.54, "C18–C20": 1.53, "C18–C24": 1.53, "Al1–C28": 2.23, "C28–C31": 1.54, "C31–C33": 1.53, "C31–C37": 1.53, "Al1–Cl41": 2.36, "C28–Ru42": 2.35, "Ru42–Cl43": 2.52, "Ru42–Cl44": 2.45, "Ru42–Cl45": 2.41}, "bader_charge_e": -3.03, "bader_charges_e": {"Al1": 2.23, "C2": -0.67, "C5": 0.09, "C7": 0.02, "C11": 0.02, "C15": -0.66, "C18": 0.08, "C20": 0.02, "C24": 0.02, "C28": -0.59, "C31": 0.09, "C33": 0.02, "C37": 0.02, "Cl41": -0.89, "Ru42": -0.15, "Cl43": -0.75, "Cl44": -0.74, "Cl45": -0.7}, "work_function_eV": {"clean": 3.39, "with_it": 3.97}, "largest_move_of_a_slab_atom_Å": 0.18, "structure_Å": "Al1 0.00 0.00 3.90; C2 0.15 1.05 5.58; H3 -0.85 0.96 6.05; H4 0.20 2.11 5.24; C5 1.22 0.82 6.66; H6 1.04 1.55 7.47; C7 1.09 -0.58 7.28; H8 1.82 -0.73 8.09; H9 1.26 -1.36 6.52; H10 0.08 -0.73 7.70; C11 2.64 1.06 6.14; H12 2.91 0.33 5.36; H13 3.37 0.99 6.95; H14 2.73 2.06 5.69; C15 0.06 -2.00 3.70; H16 -0.75 -2.30 3.01; H17 -0.28 -2.37 4.69; C18 1.31 -2.80 3.31; H19 1.54 -2.53 2.24; C20 2.57 -2.49 4.11; H21 2.84 -1.42 4.05; H22 3.43 -3.08 3.75; H23 2.42 -2.74 5.17; C24 1.02 -4.31 3.36; H25 1.86 -4.91 2.98; H26 0.82 -4.61 4.40; H27 0.12 -4.57 2.77; C28 -1.87 0.84 3.00; H29 -1.41 1.67 3.58; H30 -1.34 0.40 2.13; C31 -3.16 0.20 3.53; H32 -3.95 0.40 2.78; C33 -3.60 0.86 4.83; H34 -2.95 0.56 5.67; H35 -3.59 1.96 4.76; H36 -4.63 0.55 5.09; C37 -3.14 -1.33 3.71; H38 -2.47 -1.64 4.52; H39 -2.84 -1.85 2.79; H40 -4.16 -1.67 3.97; Cl41 1.78 0.73 2.52; Ru42 -2.34 2.93 2.03; Cl43 -2.66 5.40 2.39; Cl44 -4.76 2.87 2.39; Cl45 -0.04 3.49 2.46; Al(s) 1.66 1.13 0.13; Al(s) -2.52 1.25 0.15; Al(s) -2.55 5.39 0.14; Al(s) -4.65 3.26 0.13; Al(s) -0.46 3.27 0.17"}}, "notes": ["Whatever has over nine atoms other than H is in a wider cell than the rest. Each energy is taken against its own cell's clean slab."], "doubts": ["Some of these results are doubtful; see the notes after them."], "notes_on_the_results": {"doubts": ["RuCl3* is 0.34 eV higher in rev-vdW-DF2 in the lowest pose found with no bond past the usual limit."]}, "run_times": ["a search for a fragment's poses with the learned potential PET-MAD (167 atoms): 1,919 s on 16 vCPUs (AMD EPYC).", "a search for a step's saddles with the learned potential PET-MAD (171 atoms): 4,114 s on 16 vCPUs (Intel Xeon).", "rev-vdW-DF2 search for a saddle and its ends in our DFT code, with the learned potential PET-MAD choosing the steps, 2 runs (171 atoms): 939 to 7,144 s each on 16 vCPUs (AMD EPYC, Intel Xeon).", "rev-vdW-DF2 relaxation of a slab in our DFT code (126 atoms): 84 s on 16 vCPUs (AMD EPYC).", "rev-vdW-DF2 single point on a slab in our DFT code, with a search for lower electronic states, 3 runs (126 to 171 atoms): 59 to 650 s each on 16 vCPUs (AMD EPYC).", "r²SCAN+rVV10 single point on a slab in our DFT code, with a search for lower electronic states, 2 runs (126 to 171 atoms): 247 to 273 s each on 16 vCPUs (AMD EPYC).", "optB88-vdW single point on a slab in our DFT code, with a search for lower electronic states, 2 runs (126 to 171 atoms): 100 to 159 s each on 16 vCPUs (AMD EPYC, Intel Xeon).", "RPBE single point on a slab in our DFT code, with a search for lower electronic states, 2 runs (126 to 171 atoms): 68 to 178 s each on 16 vCPUs (AMD EPYC, Intel Xeon).", "searches for saddles and their ends with a learned potential, and not DFT (171 atoms): 20 s on one shared H100.", "rev-vdW-DF2 force constants of an adsorbate by finite differences in our DFT code, 8 runs (171 atoms): 1,052 to 4,131 s each on 16 vCPUs (AMD EPYC, Intel Xeon)."]}